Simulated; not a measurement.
{"formula": "BaCu2GeS4", "space_group": "P3_121", "property": "an insulator's band gap by Slater's half-occupation idea, a semilocal stand-in for GW", "method": {"name": "the DFT-1/2 method, starting from the crystal as relaxed in r²SCAN", "program": "VASP 6.6.1; Quantum ESPRESSO 7.5 for the free atoms' tabulated potentials", "run_in": "PBEsol-1/2", "in_general": "Ferreira, Marques and Teles's method (2008) adds to PBEsol the change in an atom's potential on losing half an electron, cut off to give the widest gap. It is self-consistent, without spin–orbit coupling. Against Tran and Blaha's measured gaps (2017), ours average 0.3 eV too wide for 32 semiconductors (at worst 1.0), and too narrow for five wide-gap oxides (0.5), seven wide-gap halides (1.0), and copper(I) oxide and halides (0.9). Quantum ESPRESSO's atomic code gives that change in the potential, and VASP the levels. Our own scripts trim the change, add it to the PAW data, choose the shells and radii, and find the band edges.", "caveats": ["The compounds of copper(I) that we compared with measurement have much Cu d at the top too. On average the gaps of three halides and an oxide came out 0.9 eV too narrow, and those of six chalcopyrites with S, Se or Te 0.3 eV.", "Its base functional and its rule for d shells were kept here partly because the alternatives overshot measured gaps further, and this crystal may have been among those compared."]}, "notes": ["In plain PBEsol, the valence top's projection on the atoms' orbitals is 59% Cu d and 37% S p. Half an electron was taken from each of Cu 3d and S 3p."], "structure": {"cell": {"a": 6.229, "c": 15.446}, "sites": [["Ba", "3a", 0.4318, 0, "1/3"], ["Cu", "6c", 0.0684, 0.4218, 0.4221], ["Ge", "3b", 0.2886, 0, "5/6"], ["S", "6c", 0.0461, 0.5306, 0.0528], ["S", "6c", 0.0944, 0.7632, 0.498]], "relaxed_in": "r²SCAN", "starting_structure": "a measured one from the Crystallography Open Database"}, "values": {"band_gap_in_PBEsol-1/2_in_eV": 1.92, "excess_of_the_least_direct_gap_over_the_band_gap_in_PBEsol-1/2_in_eV": 0.02}, "notes_on_the_results": {"notes": ["Band gap in PBEsol-1/2, by VASP, on the structure that r²SCAN gave: 1.92 eV, indirect, from A to Γ. At their nearest, the two edges' k-points lie 0.20 Å⁻¹ apart. The least direct gap is 1.94 eV, at Γ.", "The radii were scanned on a coarser k-mesh, where plain PBEsol gives a gap of 1.05 eV. Each shell was scanned with the other kept shells corrected. With Cu 3d's potential cut off at 0.99, 1.16 and 1.35 Å, the gap is 1.86, 1.92 and 1.85 eV, against 1.12 without it, so 1.15 Å was taken, at the peak of a curve through those. With S 3p's potential cut off at 1.52, 1.78 and 2.08 Å, the gap is 1.85, 1.91 and 1.85 eV, against 1.54 without it, so 1.78 Å was taken.", "With the correction, the projection is 62% Cu d and 34% S p at the valence top, and 30% Ge s, 27% S p, 24% S s and 15% Cu s at the conduction bottom. The compounds of copper(I) that we compared with measurement have much Cu d at the top too. On average the gaps of three halides and an oxide came out 0.9 eV too narrow, and those of six chalcopyrites with S, Se or Te 0.3 eV.", "Band gap in r²SCAN itself, by our DFT code in the ground state: 1.46 eV, direct, at Γ."], "on_the_method": {"caveats": ["It was published in P3₁, but has P3₁21 within 0.1 Å."]}}, "run_times": {"this_calculation": ["VASP, PBEsol-1/2 ground state and band-edge search, with the coarser runs that choose the correction (24 atoms, 36 k-points): 28 min on 16 vCPUs (AMD EPYC)."]}}